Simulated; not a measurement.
{"material": "amorphous Ga₀.₉Nb₀.₁O₁.₆ on Si", "family": "amorphous insulators on silicon, germanium and other cubic channels", "design": {"channel": "Si", "host": "Ga", "guest": "Nb", "share": 0.1, "nitrogen": 0}, "what": "one periodic stack of amorphous Ga₀.₉Nb₀.₁O₁.₆ and Si(001), with two interfaces", "formula": "Ga45Nb5O96Si88", "method": "A stack is periodic, with two abrupt interfaces on Si(001), and has no native oxide, interlayer, hydrogen or fixed charge. The insulator has just enough extra anions to take the electrons of the faces' cut bonds. The insulator was melted and quenched between the faces by the learned potential PET-MAD, with every mass set to 25 u, under restraints that keep the channel whole, its back bonds free of anions, the anions apart and the film unpolarised. Then r²SCAN relaxed it for up to about eight steps at one k-point, with the channel's inner planes held, and lined up the two sides by the potentials at their atoms. The insulator's edges are medians over 6 cells of the glass alone, which PET-MAD quenched and r²SCAN relaxed. They are from PBE0 with 1/ε∞ of exact exchange, in one snapshot of PET-MAD's zero-point and 300 K vibrations. The channel's edges are HSE06's at r²SCAN's lattice, with the valence edge raised as spin–orbit coupling raises r²SCAN's. The code is our DFT code, but for the channel's lattice and spin–orbit shift and the glass's ε∞, which are VASP's.", "check_against_measurements": {"summary": "This method failed its check, against internal photoemission from one group on 12 channels and photoemission from seven groups on silicon. Between channels, a change in the insulator's conduction edge over the channel's valence edge was 0.68 eV off (root mean square), where 0.5 was allowed and predicting no change gives 0.70. A change of insulator was 0.69 eV off for electrons, against 0.64, and 0.87 for holes, against 0.92. Without silica, both were about twice as far off as predicting no change. Against internal photoemission, the conduction edges of insulators other than silica lay 0.5 eV too low on silicon, on average, and 0.5 eV too high on germanium. Barriers for holes were 0.7 eV too high on average, and Al₂O₃'s and HfO₂'s on silicon 0.9 to 2.3 eV too high. Nine of the alloy channels weren't compared, SiGe among them. The channel's gap, which the barrier for electrons subtracts, is unchecked, as are the density, the permittivity and the bonds.", "properties": {}}, "caveats": ["The potential feels no long-range field, and it sets where the ions near the interface end up, and so the interface's dipole. Melting eight pairs again in r²SCAN moved their mean barriers by up to 0.7 eV, and the standard errors leave that out.", "A stack has a gap if r²SCAN gives it over 0.3 eV at its one k-point. The others are averaged in, and the mean is unsound if they are the majority.", "By our own rule, a cell is partly crystallised if its cations' strongest Bragg peak is over half a perfect crystal's. Glassy ones have 0.15 to 0.4 of it, and some lie between.", "The hybrid's gaps of these glasses can miss those of real films by about 2 eV either way. Silica's is 9.9 eV against a measured 8.9 (Afanas'ev and Stesmans, 2000)."], "this_stack": {"electron_barrier_ev": null, "hole_barrier_ev": null, "r2scan_gap_at_one_k_point_ev": 0.04}, "mean_of_all_stacks": {"electron_barrier_ev": null, "hole_barrier_ev": null, "percent_with_a_gap": 10.0}, "partly_crystallised": false, "strongest_bragg_peak_of_the_cations": 0.253, "mean_atom_of_the_channel_faces": {"bonds_to_insulator_anions": 2.0, "bonds_to_insulator_cations": 0.0, "bonds_along_the_face": 0.0, "share_with_under_four_bonds": 0.0}, "largest_force_left_ev_angstrom": 0.079, "quench_ps": 13.8, "structure_from_learned_potential": {"lattice_angstrom": [[10.88, 0.0, 0.0], [0.0, 10.88, 0.0], [0.0, 0.0, 32.561]], "sites_fractional": [["Si", 0.0171, 0.0133, 0.4175], ["Si", 0.2214, 0.2233, 0.4217], ["Si", 0.0127, 0.527, 0.4206], ["Si", 0.2205, 0.7355, 0.4191], ["Si", 0.5141, 0.0042, 0.4209], ["Si", 0.7216, 0.2135, 0.4265], ["Si", 0.5155, 0.5169, 0.4202], ["Si", 0.7174, 0.73, 0.4168], ["Si", 0.1187, 0.3737, 0.3803], ["Si", 0.3715, 0.1208, 0.38], ["Si", 0.1216, 0.8739, 0.3745], ["Si", 0.3699, 0.6245, 0.3789], ["Si", 0.624, 0.367, 0.3814], ["Si", 0.8688, 0.1231, 0.3793], ["Si", 0.6184, 0.8734, 0.3746], ["Si", 0.8697, 0.626, 0.3771], ["Si", 0.9949, 0.25, 0.3364], ["Si", 0.2512, 0.9992, 0.3348], ["Si", 0.9953, 0.7485, 0.3341], ["Si", 0.247, 0.4965, 0.3364], ["Si", 0.4971, 0.2478, 0.3369], ["Si", 0.7494, 0.9985, 0.3349], ["Si", 0.4935, 0.7468, 0.3344], ["Si", 0.7476, 0.4938, 0.3364], ["Si", 0.125, 0.125, 0.2924], ["Si", 0.375, 0.375, 0.2924], ["Si", 0.125, 0.625, 0.2924], ["Si", 0.375, 0.875, 0.2924], ["Si", 0.625, 0.125, 0.2924], ["Si", 0.875, 0.375, 0.2924], ["Si", 0.625, 0.625, 0.2924], ["Si", 0.875, 0.875, 0.2924], ["Si", 0.0, 0.0, 0.2506], ["Si", 0.25, 0.25, 0.2506], ["Si", 0.0, 0.5, 0.2506], ["Si", 0.25, 0.75, 0.2506], ["Si", 0.5, 0.0, 0.2506], ["Si", 0.75, 0.25, 0.2506], ["Si", 0.5, 0.5, 0.2506], ["Si", 0.75, 0.75, 0.2506], ["Si", 0.125, 0.375, 0.2088], ["Si", 0.375, 0.125, 0.2088], ["Si", 0.125, 0.875, 0.2088], ["Si", 0.375, 0.625, 0.2088], ["Si", 0.625, 0.375, 0.2088], ["Si", 0.875, 0.125, 0.2088], ["Si", 0.625, 0.875, 0.2088], ["Si", 0.875, 0.625, 0.2088], ["Si", 0.0, 0.25, 0.1671], ["Si", 0.25, 0.0, 0.1671], ["Si", 0.0, 0.75, 0.1671], ["Si", 0.25, 0.5, 0.1671], ["Si", 0.5, 0.25, 0.1671], ["Si", 0.75, 0.0, 0.1671], ["Si", 0.5, 0.75, 0.1671], ["Si", 0.75, 0.5, 0.1671], ["Si", 0.125, 0.125, 0.1253], ["Si", 0.375, 0.375, 0.1253], ["Si", 0.125, 0.625, 0.1253], ["Si", 0.375, 0.875, 0.1253], ["Si", 0.625, 0.125, 0.1253], ["Si", 0.875, 0.375, 0.1253], ["Si", 0.625, 0.625, 0.1253], ["Si", 0.875, 0.875, 0.1253], ["Si", 0.0008, 0.0032, 0.0831], ["Si", 0.2528, 0.247, 0.0812], ["Si", 0.0103, 0.4936, 0.0841], ["Si", 0.2512, 0.7504, 0.0827], ["Si", 0.5092, 0.9954, 0.0805], ["Si", 0.7497, 0.2447, 0.0828], ["Si", 0.4967, 0.5055, 0.0841], ["Si", 0.7495, 0.7494, 0.0832], ["Si", 0.1302, 0.3734, 0.0375], ["Si", 0.3872, 0.1265, 0.0394], ["Si", 0.1407, 0.8925, 0.0425], ["Si", 0.3721, 0.6233, 0.0391], ["Si", 0.6278, 0.3837, 0.0454], ["Si", 0.8683, 0.113, 0.0386], ["Si", 0.633, 0.8653, 0.0349], ["Si", 0.8868, 0.6257, 0.0469], ["Si", 0.9681, 0.2684, 0.0027], ["Si", 0.2847, 0.9911, 0.9935], ["Si", 0.0125, 0.7586, 0.0092], ["Si", 0.2825, 0.475, 0.9932], ["Si", 0.4998, 0.2739, 0.0015], ["Si", 0.7943, 0.949, 0.9905], ["Si", 0.4749, 0.7643, 0.9957], ["Si", 0.7739, 0.4906, 0.0062], ["O", 0.1119, 0.4555, 0.6945], ["O", 0.8686, 0.8372, 0.7612], ["O", 0.9616, 0.2309, 0.6264], ["O", 0.2017, 0.168, 0.5573], ["O", 0.4553, 0.6097, 0.7604], ["O", 0.9359, 0.1819, 0.5445], ["Ga", 0.344, 0.738, 0.7447], ["Ga", 0.2248, 0.2838, 0.5186], ["Ga", 0.3716, 0.7524, 0.8596], ["O", 0.5006, 0.7044, 0.9509], ["O", 0.955, 0.2524, 0.8728], ["O", 0.7768, 0.3715, 0.7986], ["O", 0.4726, 0.9345, 0.4618], ["Ga", 0.5054, 0.9292, 0.8004], ["O", 0.9453, 0.7119, 0.9104], ["O", 0.2016, 0.7078, 0.8893], ["O", 0.8038, 0.0062, 0.6935], ["Ga", 0.0384, 0.3248, 0.9182], ["O", 0.5826, 0.2265, 0.9634], ["Ga", 0.5177, 0.7245, 0.5667], ["O", 0.9592, 0.704, 0.6065], ["O", 0.2606, 0.5168, 0.9442], ["Ga", 0.0508, 0.7658, 0.5629], ["O", 0.5641, 0.5438, 0.5553], ["O", 0.8169, 0.861, 0.8507], ["Ga", 0.7155, 0.7592, 0.7545], ["O", 0.9677, 0.5524, 0.7646], ["O", 0.2068, 0.2969, 0.9162], ["Ga", 0.2089, 0.4993, 0.5761], ["O", 0.0963, 0.8879, 0.8178], ["Nb", 0.441, 0.9277, 0.6504], ["O", 0.7237, 0.6559, 0.7998], ["O", 0.6451, 0.1179, 0.5571], ["O", 0.2501, 0.0434, 0.9483], ["O", 0.8398, 0.0063, 0.608], ["O", 0.0678, 0.3195, 0.7815], ["Ga", 0.8432, 0.5294, 0.8006], ["O", 0.078, 0.4347, 0.6105], ["Ga", 0.2521, 0.0167, 0.5711], ["O", 0.38, 0.877, 0.9866], ["Nb", 0.958, 0.3428, 0.572], ["O", 0.769, 0.3225, 0.5653], ["Ga", 0.9286, 0.9021, 0.8089], ["O", 0.9549, 0.4983, 0.4658], ["Ga", 0.8057, 0.3354, 0.8558], ["O", 0.089, 0.93, 0.5706], ["Ga", 0.7151, 0.4849, 0.5706], ["O", 0.4715, 0.2897, 0.6128], ["O", 0.199, 0.6494, 0.7479], ["Nb", 0.0093, 0.626, 0.6526], ["Nb", 0.0343, 0.1509, 0.7557], ["Ga", 0.3725, 0.8471, 0.4953], ["O", 0.6755, 0.1637, 0.7547], ["O", 0.2494, 0.7981, 0.4626], ["O", 0.9707, 0.9532, 0.4594], ["O", 0.0044, 0.2147, 0.9584], ["O", 0.7684, 0.2456, 0.473], ["Ga", 0.503, 0.2165, 0.8388], ["O", 0.7009, 0.6474, 0.8916], ["O", 0.5038, 0.0078, 0.6968], ["Ga", 0.7313, 0.3989, 0.6671], ["Ga", 0.5927, 0.582, 0.9299], ["O", 0.0466, 0.9993, 0.7287], ["O", 0.5069, 0.4433, 0.913], ["Ga", 0.5548, 0.5696, 0.7152], ["O", 0.9109, 0.8521, 0.9881], ["O", 0.7511, 0.7885, 0.4604], ["Ga", 0.685, 0.746, 0.8474], ["O", 0.4519, 0.7685, 0.6184], ["O", 0.4461, 0.5347, 0.6735], ["Ga", 0.5932, 0.1823, 0.6082], ["Ga", 0.0128, 0.3444, 0.6659], ["O", 0.958, 0.7453, 0.6887], ["Ga", 0.3399, 0.4025, 0.9019], ["Ga", 0.134, 0.852, 0.873], ["Ga", 0.9876, 0.5729, 0.5136], ["O", 0.5115, 0.3486, 0.7993], ["O", 0.3067, 0.3838, 0.8448], ["O", 0.3565, 0.919, 0.5451], ["Ga", 0.8417, 0.1194, 0.6503], ["O", 0.4685, 0.4675, 0.4643], ["O", 0.9462, 0.0816, 0.8047], ["Ga", 0.4032, 0.4894, 0.8044], ["O", 0.711, 0.23, 0.6513], ["Ga", 0.7669, 0.1855, 0.5243], ["Ga", 0.2191, 0.2864, 0.8084], ["Ga", 0.2605, 0.9975, 0.8118], ["Ga", 0.6506, 0.0341, 0.7233], ["O", 0.6501, 0.4221, 0.7174], ["Ga", 0.8661, 0.8629, 0.4892], ["O", 0.117, 0.1185, 0.4307], ["O", 0.6552, 0.4851, 0.6254], ["O", 0.2677, 0.2686, 0.4661], ["O", 0.6193, 0.6222, 0.4288], ["O", 0.4349, 0.0776, 0.814], ["Ga", 0.8528, 0.5573, 0.9049], ["O", 0.073, 0.3777, 0.5316], ["O", 0.6302, 0.9067, 0.7637], ["O", 0.6629, 0.7991, 0.5649], ["O", 0.1727, 0.6621, 0.6483], ["O", 0.6699, 0.6882, 0.7082], ["O", 0.7265, 0.5612, 0.9652], ["Ga", 0.6143, 0.3028, 0.9149], ["O", 0.4131, 0.5998, 0.8475], ["O", 0.8936, 0.4985, 0.8521], ["Ga", 0.6491, 0.3213, 0.7649], ["O", 0.8216, 0.9764, 0.5293], ["O", 0.8832, 0.5107, 0.557], ["Ga", 0.3458, 0.6595, 0.65], ["O", 0.1211, 0.627, 0.4304], ["O", 0.8668, 0.3777, 0.9952], ["O", 0.2981, 0.9069, 0.8625], ["O", 0.6576, 0.2293, 0.8636], ["O", 0.1062, 0.6863, 0.9798], ["O", 0.0052, 0.4873, 0.9257], ["O", 0.274, 0.4195, 0.7707], ["O", 0.3696, 0.7872, 0.6906], ["O", 0.8888, 0.4669, 0.6625], ["Ga", 0.4813, 0.4512, 0.6227], ["O", 0.5725, 0.007, 0.6192], ["Nb", 0.1241, 0.4978, 0.7501], ["Ga", 0.1125, 0.6209, 0.9286], ["O", 0.4259, 0.2208, 0.891], ["O", 0.3519, 0.8676, 0.7817], ["Ga", 0.9506, 0.0254, 0.5645], ["O", 0.3472, 0.5467, 0.6045], ["O", 0.3882, 0.3673, 0.9865], ["O", 0.9721, 0.2326, 0.709], ["O", 0.1908, 0.1274, 0.853], ["O", 0.0146, 0.9646, 0.8922], ["O", 0.9505, 0.7426, 0.5178], ["Ga", 0.0191, 0.1052, 0.8586], ["Ga", 0.6936, 0.9569, 0.5745], ["O", 0.7707, 0.9566, 0.9408], ["O", 0.311, 0.4247, 0.5363], ["O", 0.4226, 0.6958, 0.5205], ["O", 0.5362, 0.8261, 0.8448], ["Ga", 0.8747, 0.8658, 0.908], ["O", 0.7612, 0.395, 0.9079], ["O", 0.1301, 0.6225, 0.5464], ["Ga", 0.2787, 0.1446, 0.9053], ["Ga", 0.9258, 0.8947, 0.7112], ["Ga", 0.4356, 0.5247, 0.5143], ["O", 0.6161, 0.1089, 0.434], ["O", 0.2056, 0.1315, 0.7755], ["O", 0.3069, 0.0017, 0.6276]]}, "structure_after_r2scan": {"lattice_angstrom": [[10.88, 0.0, 0.0], [0.0, 10.88, 0.0], [0.0, 0.0, 32.561]], "sites_fractional": [["Si", 0.0198, 0.0131, 0.4171], ["Si", 0.2234, 0.2233, 0.4198], ["Si", 0.0143, 0.5234, 0.4189], ["Si", 0.2194, 0.733, 0.4168], ["Si", 0.5158, 0.0052, 0.4188], ["Si", 0.7228, 0.2137, 0.4252], ["Si", 0.5175, 0.5175, 0.4193], ["Si", 0.7192, 0.7301, 0.4158], ["Si", 0.12, 0.3724, 0.3789], ["Si", 0.3728, 0.121, 0.3789], ["Si", 0.1214, 0.874, 0.3737], ["Si", 0.3711, 0.6235, 0.3783], ["Si", 0.6253, 0.3673, 0.3812], ["Si", 0.87, 0.1224, 0.3793], ["Si", 0.6199, 0.8727, 0.3737], ["Si", 0.8703, 0.6246, 0.3768], ["Si", 0.995, 0.2488, 0.336], ["Si", 0.2514, 0.9993, 0.3344], ["Si", 0.9952, 0.748, 0.3339], ["Si", 0.2475, 0.4968, 0.3358], ["Si", 0.4984, 0.2482, 0.3365], ["Si", 0.7501, 0.999, 0.3346], ["Si", 0.4938, 0.7465, 0.3341], ["Si", 0.7475, 0.4938, 0.336], ["Si", 0.125, 0.125, 0.2924], ["Si", 0.375, 0.375, 0.2924], ["Si", 0.125, 0.625, 0.2924], ["Si", 0.375, 0.875, 0.2924], ["Si", 0.625, 0.125, 0.2924], ["Si", 0.875, 0.375, 0.2924], ["Si", 0.625, 0.625, 0.2924], ["Si", 0.875, 0.875, 0.2924], ["Si", 0.0, 0.0, 0.2506], ["Si", 0.25, 0.25, 0.2506], ["Si", 0.0, 0.5, 0.2506], ["Si", 0.25, 0.75, 0.2506], ["Si", 0.5, 0.0, 0.2506], ["Si", 0.75, 0.25, 0.2506], ["Si", 0.5, 0.5, 0.2506], ["Si", 0.75, 0.75, 0.2506], ["Si", 0.125, 0.375, 0.2088], ["Si", 0.375, 0.125, 0.2088], ["Si", 0.125, 0.875, 0.2088], ["Si", 0.375, 0.625, 0.2088], ["Si", 0.625, 0.375, 0.2088], ["Si", 0.875, 0.125, 0.2088], ["Si", 0.625, 0.875, 0.2088], ["Si", 0.875, 0.625, 0.2088], ["Si", 0.0, 0.25, 0.1671], ["Si", 0.25, 0.0, 0.1671], ["Si", 0.0, 0.75, 0.1671], ["Si", 0.25, 0.5, 0.1671], ["Si", 0.5, 0.25, 0.1671], ["Si", 0.75, 0.0, 0.1671], ["Si", 0.5, 0.75, 0.1671], ["Si", 0.75, 0.5, 0.1671], ["Si", 0.125, 0.125, 0.1253], ["Si", 0.375, 0.375, 0.1253], ["Si", 0.125, 0.625, 0.1253], ["Si", 0.375, 0.875, 0.1253], ["Si", 0.625, 0.125, 0.1253], ["Si", 0.875, 0.375, 0.1253], ["Si", 0.625, 0.625, 0.1253], ["Si", 0.875, 0.875, 0.1253], ["Si", 0.9994, 0.0048, 0.0833], ["Si", 0.2524, 0.2479, 0.0812], ["Si", 0.009, 0.4952, 0.0839], ["Si", 0.2498, 0.7518, 0.0826], ["Si", 0.5079, 0.9961, 0.0806], ["Si", 0.7481, 0.2467, 0.0827], ["Si", 0.4962, 0.5061, 0.084], ["Si", 0.7487, 0.7502, 0.083], ["Si", 0.1281, 0.3731, 0.0372], ["Si", 0.3866, 0.1277, 0.0391], ["Si", 0.1386, 0.8952, 0.0426], ["Si", 0.3713, 0.6246, 0.0389], ["Si", 0.6273, 0.3867, 0.0444], ["Si", 0.8667, 0.1151, 0.0386], ["Si", 0.6305, 0.8665, 0.0345], ["Si", 0.8872, 0.6289, 0.0463], ["Si", 0.9656, 0.2698, 0.0026], ["Si", 0.2818, 0.9923, 0.9944], ["Si", 0.0095, 0.7648, 0.0087], ["Si", 0.2817, 0.4742, 0.9945], ["Si", 0.499, 0.2752, 0.0014], ["Si", 0.7903, 0.9543, 0.9915], ["Si", 0.4718, 0.7669, 0.9956], ["Si", 0.7755, 0.4943, 0.006], ["O", 0.1104, 0.4741, 0.6952], ["O", 0.8659, 0.848, 0.7617], ["O", 0.9642, 0.2356, 0.6264], ["O", 0.2162, 0.157, 0.5525], ["O", 0.4542, 0.6134, 0.7581], ["O", 0.9416, 0.1773, 0.5435], ["Ga", 0.345, 0.7454, 0.7458], ["Ga", 0.2332, 0.2822, 0.5167], ["Ga", 0.3692, 0.7611, 0.8626], ["O", 0.4978, 0.7096, 0.9499], ["O", 0.9521, 0.2626, 0.8724], ["O", 0.771, 0.3862, 0.799], ["O", 0.4734, 0.9376, 0.4605], ["Ga", 0.5032, 0.9388, 0.8022], ["O", 0.946, 0.724, 0.9076], ["O", 0.2043, 0.7138, 0.8894], ["O", 0.8027, 0.0137, 0.6937], ["Ga", 0.0331, 0.3322, 0.9194], ["O", 0.58, 0.2281, 0.9625], ["Ga", 0.4827, 0.7835, 0.5638], ["O", 0.9646, 0.7035, 0.6068], ["O", 0.2603, 0.519, 0.9451], ["Ga", 0.0529, 0.7594, 0.5619], ["O", 0.5641, 0.5023, 0.5552], ["O", 0.8127, 0.8744, 0.8517], ["Ga", 0.7129, 0.7703, 0.7555], ["O", 0.9651, 0.5616, 0.7657], ["O", 0.2008, 0.301, 0.9163], ["Ga", 0.2147, 0.4952, 0.5751], ["O", 0.0923, 0.8906, 0.8185], ["Nb", 0.4382, 0.9383, 0.6529], ["O", 0.7215, 0.6694, 0.8012], ["O", 0.6537, 0.119, 0.5575], ["O", 0.2441, 0.044, 0.9489], ["O", 0.8465, 0.0074, 0.608], ["O", 0.0664, 0.329, 0.7833], ["Ga", 0.8397, 0.5428, 0.8018], ["O", 0.0885, 0.4297, 0.611], ["Ga", 0.2586, 0.009, 0.5705], ["O", 0.3755, 0.878, 0.9854], ["Nb", 0.9642, 0.3376, 0.5719], ["O", 0.7788, 0.3209, 0.5648], ["Ga", 0.9253, 0.9121, 0.81], ["O", 0.9611, 0.4906, 0.4647], ["Ga", 0.8039, 0.3461, 0.8559], ["O", 0.0974, 0.9239, 0.5689], ["Ga", 0.7242, 0.4835, 0.5692], ["O", 0.478, 0.2976, 0.6127], ["O", 0.1984, 0.6592, 0.7501], ["Nb", 0.0138, 0.6322, 0.6546], ["Nb", 0.0399, 0.1601, 0.7563], ["Ga", 0.377, 0.8374, 0.4897], ["O", 0.6776, 0.1754, 0.7548], ["O", 0.2462, 0.796, 0.4608], ["O", 0.9766, 0.9543, 0.4599], ["O", 0.9988, 0.2172, 0.9575], ["O", 0.7688, 0.2461, 0.4721], ["Ga", 0.499, 0.226, 0.8403], ["O", 0.6986, 0.6536, 0.8915], ["O", 0.503, 0.0228, 0.6977], ["Ga", 0.7351, 0.4039, 0.6666], ["Ga", 0.5929, 0.5878, 0.9306], ["O", 0.0457, 0.0074, 0.7296], ["O", 0.5079, 0.449, 0.9128], ["Ga", 0.5566, 0.5777, 0.7131], ["O", 0.9065, 0.8551, 0.9859], ["O", 0.7532, 0.7908, 0.4592], ["Ga", 0.6828, 0.7588, 0.8494], ["O", 0.4421, 0.7839, 0.619], ["O", 0.4593, 0.5449, 0.6687], ["Ga", 0.5943, 0.1853, 0.6081], ["Ga", 0.0226, 0.3536, 0.6647], ["O", 0.9607, 0.7543, 0.689], ["Ga", 0.3405, 0.4012, 0.9047], ["Ga", 0.1283, 0.8559, 0.8738], ["Ga", 0.9948, 0.5678, 0.5118], ["O", 0.5081, 0.3561, 0.7994], ["O", 0.3051, 0.3967, 0.8467], ["O", 0.3663, 0.9062, 0.5436], ["Ga", 0.8445, 0.1233, 0.6497], ["O", 0.4709, 0.4677, 0.4634], ["O", 0.9477, 0.0895, 0.8052], ["Ga", 0.4017, 0.4975, 0.8047], ["O", 0.7142, 0.2341, 0.6506], ["Ga", 0.7708, 0.1914, 0.5239], ["Ga", 0.2152, 0.2976, 0.8115], ["Ga", 0.2583, 0.0057, 0.8129], ["Ga", 0.6511, 0.0443, 0.7244], ["O", 0.652, 0.43, 0.7167], ["Ga", 0.8721, 0.859, 0.4878], ["O", 0.1203, 0.1182, 0.4297], ["O", 0.6686, 0.4916, 0.624], ["O", 0.2715, 0.2715, 0.4638], ["O", 0.6197, 0.6242, 0.4283], ["O", 0.4329, 0.087, 0.8151], ["Ga", 0.8526, 0.5686, 0.9061], ["O", 0.0837, 0.3712, 0.5324], ["O", 0.6267, 0.9174, 0.7647], ["O", 0.644, 0.8107, 0.5628], ["O", 0.1767, 0.6695, 0.6495], ["O", 0.6689, 0.7002, 0.7089], ["O", 0.7309, 0.5671, 0.9642], ["Ga", 0.6183, 0.311, 0.9163], ["O", 0.4155, 0.6164, 0.8438], ["O", 0.8906, 0.5093, 0.8527], ["Ga", 0.6462, 0.3321, 0.7651], ["O", 0.8302, 0.9642, 0.5306], ["O", 0.8918, 0.5073, 0.5553], ["Ga", 0.3494, 0.6634, 0.6494], ["O", 0.1205, 0.6256, 0.4289], ["O", 0.8662, 0.3808, 0.9935], ["O", 0.2921, 0.9149, 0.8628], ["O", 0.6538, 0.2411, 0.8638], ["O", 0.1044, 0.6977, 0.978], ["O", 0.0055, 0.4964, 0.925], ["O", 0.2702, 0.4288, 0.7725], ["O", 0.3721, 0.7938, 0.6915], ["O", 0.8942, 0.4725, 0.6625], ["Ga", 0.4942, 0.4637, 0.6138], ["O", 0.57, 0.0101, 0.6195], ["Nb", 0.1217, 0.5084, 0.7515], ["Ga", 0.1194, 0.6233, 0.9293], ["O", 0.4177, 0.2268, 0.8916], ["O", 0.3517, 0.8789, 0.7814], ["Ga", 0.9577, 0.021, 0.5637], ["O", 0.3494, 0.556, 0.6023], ["O", 0.3858, 0.3662, 0.9846], ["O", 0.9912, 0.2435, 0.7084], ["O", 0.1871, 0.1368, 0.8533], ["O", 0.0131, 0.9735, 0.8926], ["O", 0.956, 0.7369, 0.516], ["Ga", 0.0153, 0.1143, 0.8595], ["Ga", 0.7019, 0.9588, 0.5746], ["O", 0.7659, 0.9674, 0.9415], ["O", 0.3177, 0.4215, 0.5358], ["O", 0.4317, 0.6929, 0.5184], ["O", 0.5332, 0.838, 0.8469], ["Ga", 0.8736, 0.8768, 0.9105], ["O", 0.7627, 0.4022, 0.9082], ["O", 0.1347, 0.6178, 0.5455], ["Ga", 0.2721, 0.1482, 0.9071], ["Ga", 0.926, 0.9031, 0.712], ["Ga", 0.4456, 0.5211, 0.5146], ["O", 0.6172, 0.109, 0.4325], ["O", 0.2074, 0.1411, 0.7763], ["O", 0.3066, 0.0089, 0.6267]]}, "definitions": "The barrier for holes is the channel's valence edge less the insulator's, and that for electrons is the insulator's conduction edge less the channel's. By our own rule, the glass's valence edge passes over one filled level for every 20 anions, which in oxides usually puts it 0.2 to 0.7 eV under the highest, and with nitrogen can put it further. Its conduction edge passes over up to as many empty levels that are spread over fewer than ten atoms.", "notes_on_the_results": {"why_null": "Most of this design's stacks have no gap, so charge can cross their interfaces and pin the line-up. The mean barriers are left null, as are those of each stack with no gap."}, "run_times": ["r²SCAN and HSE06 on the channel's crystal in our DFT code (8 atoms): 26 s on 16 vCPUs (Intel Xeon).", "melt, quench and vibrations of the glass with PET-MAD, 6 runs (120 atoms): 2,551 to 3,313 s each on 4 vCPUs (AMD EPYC).", "r²SCAN relaxation of the glass in our DFT code, 6 runs (120 atoms): 232 to 789 s each on 16 vCPUs (AMD EPYC, Intel Xeon).", "levels of the glass in our DFT code, once with HSE06 and twice with dielectric-dependent PBE0, 6 runs (120 atoms): 422 to 808 s each on 16 vCPUs (AMD EPYC, Intel Xeon).", "melt and quench of the insulator on the channel with PET-MAD, 10 runs (234 atoms): 780 to 1,515 s each on 16 vCPUs (AMD EPYC, Intel Xeon).", "r²SCAN relaxation of the stack in our DFT code, 10 runs (234 atoms): 126 to 270 s each on 16 vCPUs (AMD EPYC, Intel Xeon)."]}